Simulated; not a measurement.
{"material": "V₂B₃ on SiGe(001)", "family": "metallic compounds on silicon and germanium", "design": {"semiconductor": "SiGe", "face": "(001)", "contact": "V2B3"}, "name": "V₂B₃ on SiGe(001)", "semiconductor": "SiGe", "semiconductor_face": "(001)", "contact": "V2B3", "contact_structure": "relaxed from COD 1510956", "contact_space_group": "Cmcm", "spin": "none, so any magnetic order is left out", "terminating_element": null, "segregated_element": null, "method": "Periodic cells of alternating semiconductor and contact, each with two interfaces and its own orientation of the contact, which takes the strain. The learned potential PET-MAD chose each cell's endings and arrangement. Our DFT code then relaxed all but the semiconductor's middle in r²SCAN (PAW, 480 eV). A barrier joins r²SCAN's Fermi level to the bulk's HSE06 band edges through the electrostatic potential in that middle, with spin–orbit coupling in the valence edge. It and the interface energy are means of the cell's two interfaces. The interface energy is against the bulk semiconductor and the strained contact, whose strain energy is the learned potential's, at the chemical potentials given, which are in the middle of any range that is left free, and against the pure element for any added atoms. That with no reservoir has each cell at the potentials that favour it least, of those that the two crystals allow. A relaxation has settled once its forces are under 0.12 eV/Å and the next step promises under 0.03 eV, or once they are under 0.35 eV/Å and two steps have gained under 0.03 eV.", "check_against_measurements": {"summary": "This method failed its comparison with measurements on such contacts. Against published barriers of 12 compound contacts on Si and Ge, half of them sputtered nitrides and most with one reading, it was 0.30 eV off (root mean square). The difference between two contacts was 0.36 eV off, which is worse than the 0.26 eV of predicting none, and had the right sign in only 7 of 18 pairs that differ by 0.2 eV or more. Three of the nitrides, including the worst miss, had an amorphous layer at the interface, which the calculation lacks, but it fails without them too. SiGe and interface energies are unchecked. So these values are this method's, and aren't known to be a real contact's.", "properties": {}}, "notes": ["every interface is clean and at 0 K; the search lets the outer 3 to 4 Å of each crystal mix, which for a reactive metal can take up most or all of the contact, as that may be only 11 Å thick", "the search is short and can miss the lowest arrangement, and the barriers have no image lowering or band bending", "the k-mesh is shifted to leave out the zone's centre, so states at a band's very edge aren't sampled; a negative barrier means that the Fermi level lies in the band, and its size is rough", "VASP supplied the band edges' small steps from the k-mesh to the true extrema, and the spin–orbit shift", "SiGe is an ordered crystal, which stands for the alloy with equal parts"], "electron_barrier_eV": 0.6, "hole_barrier_eV": 0.43, "hse06_band_gap_eV": 1.03, "interface_energy_J_per_m2": 1.84, "interface_energy_with_no_reservoir_J_per_m2": 2.89, "values_are": "means over the cells", "cells_without_a_result": 0, "barrier_standard_error_eV": 0.1, "barrier_standard_error_is": "from the 0.14 eV by which such a contact's cells usually scatter", "chemical_potentials_against_the_elements_eV": {"Si": 0.01, "Ge": 0.01, "V": -1.06, "B": -0.7}, "cells": [{"contact_face": "(010)", "contact_strains_percent": [-1.6, -3.3], "area_angstrom2": 76.9, "formula": "B72Ge43Si45V55", "electron_barrier_eV": 0.59, "hole_barrier_eV": 0.44, "interface_energy_J_per_m2": 1.88, "rough_electron_barriers_at_the_semiconductors_upper_and_lower_faces_from_the_field_in_its_middle_eV": [0.47, 0.72], "k_mesh": [4, 4, 1], "largest_force_eV_per_angstrom": 0.093, "relaxation_settled": true, "thickest_mixed_layer_angstrom": 0.1, "contact_atoms": 127, "contact_atoms_over_3.6_angstrom_from_the_semiconductors": 73, "structure_from_the_learned_potential": {"lattice_angstrom": [[3.921, 7.841, 0.0], [-7.841, 3.921, 0.0], [0.343, 2.996, 37.145]], "species": ["V", "V", "V", "V", "V", "V", "V", "V", "V", "B", "B", "B", "B", "B", "B", "B", "B", "B", "B", "B", "B", "B", "B", "B", "B", "B", "B", "V", "V", "V", "V", "V", "V", "V", "V", "V", "Si", "Si", "Si", "Si", "Si", "Ge", "Ge", "Ge", "Ge", "Si", "Si", "Si", "Si", "Si", "Ge", "Ge", "Ge", "Ge", "Ge", "Si", "Si", "Si", "Si", "Si", "Ge", "Ge", "Ge", "Ge", "Ge", "Si", "Si", "Si", "Si", "Si", "Ge", "Ge", "Ge", "Ge", "Ge", "Si", "Si", "Si", "Si", "Si", "Ge", "Ge", "Ge", "Ge", "Ge", "Si", "Si", "Si", "Si", "Si", "Ge", "Ge", "Ge", "Ge", "Ge", "Si", "Si", "Si", "Si", "Si", "Ge", "Ge", "Ge", "Ge", "Ge", "Si", "Si", "Si", "Si", "Si", "Ge", "Ge", "Ge", "Ge", "Ge", "Si", "Ge", "Ge", "Ge", "V", "Si", "Ge", "Si", "Si", "Si", "V", "V", "V", "V", "V", "V", "V", "V", "V", "B", "B", "B", "B", "B", "B", "B", "B", "B", "B", "B", "B", "B", "B", "B", "B", "B", "B", "V", "V", "V", "V", "V", "V", "V", "V", "V", "B", "B", "B", "B", "B", "B", "B", "B", "B", "B", "B", "B", "B", "B", "B", "B", "B", "B", "V", "V", "V", "V", "V", "V", "V", "V", "V", "V", "V", "V", "V", "V", "V", "V", "V", "V", "B", "B", "B", "B", "B", "B", "B", "B", "B", "B", "B", "B", "B", "B", "B", "B", "B", "B"], "cartesian_positions_angstrom": [[0.828, 6.586, -15.187], [-1.79, 7.897, -15.183], [-4.402, 9.205, -15.184], [-1.787, 1.365, -15.185], [-7.014, 3.975, -15.182], [-0.479, 3.974, -15.183], [-5.706, 6.583, -15.179], [-4.398, 2.666, -15.177], [-3.099, 5.284, -15.176], [1.492, 4.616, -14.31], [0.181, 8.542, -14.308], [2.782, 7.249, -14.308], [-1.14, 5.937, -14.304], [-3.758, 7.25, -14.299], [-2.444, 9.858, -14.296], [0.178, 2.012, -14.297], [-2.442, 3.332, -14.294], [-5.049, 4.618, -14.287], [2.135, 5.935, -13.439], [-3.082, 2.014, -13.426], [-0.492, 0.718, -13.418], [-4.414, 5.936, -13.412], [-0.477, 7.231, -13.397], [0.84, 3.309, -13.4], [-3.107, 8.566, -13.395], [-1.79, 4.643, -13.393], [-5.697, 3.306, -13.386], [0.195, 5.263, -12.719], [-1.12, 9.165, -12.706], [-2.471, 6.624, -12.684], [-3.771, 10.545, -12.668], [-1.126, 2.697, -12.673], [-6.366, 5.239, -12.663], [1.476, 7.892, -12.654], [-5.054, 7.901, -12.638], [-3.733, 3.979, -12.601], [-0.534, 7.124, -11.192], [-5.664, 3.156, -11.173], [0.852, 3.222, -11.144], [-1.692, 4.793, -11.163], [-3.085, 8.728, -11.12], [2.134, 5.935, -11.003], [-3.172, 2.022, -10.981], [-4.364, 5.937, -10.905], [-0.5, 0.862, -10.904], [-6.012, 6.082, -9.122], [-2.185, 9.821, -9.12], [-1.086, 5.848, -9.021], [-1.812, 1.83, -9.005], [1.321, 5.844, -8.757], [-6.01, 3.986, -7.752], [-1.865, 7.839, -7.747], [-1.873, 3.905, -7.692], [-5.84, 7.843, -7.539], [1.883, 7.819, -7.545], [-0.047, 7.869, -6.195], [-3.943, 3.927, -6.35], [-3.826, 7.841, -6.276], [-0.026, 0.008, -6.238], [0.009, 3.888, -6.201], [-3.921, 1.96, -4.852], [-3.921, 5.881, -4.852], [-3.921, 9.802, -4.852], [0.0, 1.96, -4.852], [0.0, 5.881, -4.852], [1.96, 5.881, -3.465], [-1.96, 1.96, -3.465], [-1.96, 5.881, -3.465], [-1.96, 9.802, -3.465], [-5.881, 5.881, -3.465], [1.96, 7.841, -2.079], [-1.96, 3.921, -2.079], [-1.96, 7.841, -2.079], [-5.881, 3.921, -2.079], [1.96, 3.921, -2.079], [-3.921, 7.841, -0.693], [0.0, 0.0, -0.693], [0.0, 3.921, -0.693], [0.0, 7.841, -0.693], [-3.921, 3.921, -0.693], [-3.921, 9.802, 0.693], [0.0, 1.96, 0.693], [0.0, 5.881, 0.693], [-3.921, 1.96, 0.693], [-3.921, 5.881, 0.693], [-1.96, 5.881, 2.079], [-1.96, 9.802, 2.079], [-5.881, 5.881, 2.079], [1.96, 5.881, 2.079], [-1.96, 1.96, 2.079], [-1.96, 7.841, 3.465], [-5.881, 3.921, 3.465], [1.96, 3.921, 3.465], [1.96, 7.841, 3.465], [-1.96, 3.921, 3.465], [0.0, 3.921, 4.852], [0.0, 7.841, 4.852], [-3.921, 3.921, 4.852], [-3.921, 7.841, 4.852], [0.0, 0.0, 4.852], [-0.034, 5.889, 6.234], [-3.925, 1.904, 6.227], [-3.943, 5.912, 6.218], [-3.931, 9.835, 6.272], [0.058, 1.935, 6.282], [-1.948, 1.816, 7.598], [1.906, 5.942, 7.627], [-2.013, 5.916, 7.622], [-5.805, 5.846, 7.733], [-1.944, 9.83, 7.682], [-2.428, 3.816, 8.758], [1.9, 4.0, 8.956], [-5.049, 3.891, 8.97], [-2.03, 7.857, 9.057], [2.028, 7.769, 9.184], [-0.258, 3.944, 10.057], [0.013, 8.165, 10.701], [0.536, 1.64, 11.094], [-3.392, 7.151, 11.111], [-2.161, 9.644, 11.229], [3.268, 6.985, 11.247], [-2.259, 2.993, 11.273], [-0.831, 5.788, 11.355], [-4.862, 4.207, 11.366], [1.957, 4.37, 11.376], [-0.13, 3.709, 12.715], [-2.783, 5.032, 12.768], [-5.342, 6.299, 12.776], [1.204, 6.349, 12.785], [-1.443, 1.073, 12.825], [-4.083, 2.336, 12.819], [-4.031, 8.947, 12.843], [-1.431, 7.65, 12.868], [-6.686, 3.68, 12.884], [-0.78, 5.665, 13.513], [0.508, 1.75, 13.524], [-2.097, 9.579, 13.538], [1.827, 4.363, 13.547], [-2.101, 3.05, 13.554], [3.129, 6.973, 13.573], [-4.712, 4.338, 13.571], [-3.399, 6.977, 13.575], [0.536, 8.27, 13.581], [-1.445, 4.362, 14.411], [1.17, 3.049, 14.416], [-4.056, 5.658, 14.442], [-0.127, 6.959, 14.448], [2.471, 5.665, 14.452], [-2.741, 1.742, 14.456], [-0.149, 0.452, 14.457], [-5.358, 3.038, 14.466], [-2.749, 8.278, 14.47], [0.516, 5.008, 15.308], [-0.791, 2.401, 15.314], [-6.02, 5.012, 15.325], [-4.714, 7.621, 15.326], [-2.095, 6.312, 15.324], [-3.401, 3.701, 15.326], [1.825, 7.623, 15.335], [-0.786, 8.924, 15.337], [-3.407, 10.238, 15.338], [-2.749, 1.743, 16.198], [-0.139, 0.44, 16.198], [-5.364, 3.046, 16.2], [-0.134, 6.964, 16.194], [2.473, 5.662, 16.195], [-2.751, 8.277, 16.202], [-1.441, 4.357, 16.177], [1.166, 3.051, 16.178], [-4.057, 5.661, 16.19], [0.518, 8.275, 17.134], [3.129, 6.97, 17.134], [-2.097, 9.583, 17.14], [-0.789, 5.66, 17.126], [1.82, 4.355, 17.126], [-3.404, 6.968, 17.13], [-2.094, 3.052, 17.125], [0.516, 1.747, 17.127], [-4.71, 4.356, 17.13], [-1.442, 1.092, 17.828], [-6.671, 3.705, 17.828], [-4.056, 2.397, 17.83], [1.169, 6.314, 17.828], [-4.06, 8.929, 17.83], [-1.443, 7.621, 17.829], [-0.137, 3.705, 17.822], [-5.365, 6.317, 17.824], [-2.749, 5.009, 17.824], [0.516, 8.277, 19.463], [3.131, 6.97, 19.462], [-2.098, 9.584, 19.465], [-0.791, 5.664, 19.462], [1.824, 4.355, 19.462], [-3.404, 6.97, 19.463], [-2.097, 3.052, 19.459], [0.518, 1.744, 19.461], [-4.71, 4.358, 19.463], [-1.444, 1.089, 20.158], [-6.672, 3.705, 20.161], [-4.059, 2.396, 20.158], [1.17, 6.315, 20.158], [-4.059, 8.93, 20.164], [-1.446, 7.624, 20.161], [-0.137, 3.705, 20.157], [-5.364, 6.316, 20.161], [-2.751, 5.012, 20.16], [1.826, 7.619, 21.093], [-3.407, 10.24, 21.099], [-0.793, 8.931, 21.098], [0.518, 5.01, 21.097], [-4.71, 7.62, 21.103], [-2.099, 6.321, 21.101], [-0.791, 2.399, 21.092], [-6.018, 5.011, 21.1], [-3.404, 3.701, 21.095]]}, "structure_relaxed_in_r2scan": {"lattice_angstrom": [[3.921, 7.841, 0.0], [-7.841, 3.921, 0.0], [0.347, 2.992, 37.173]], "species": ["V", "V", "V", "V", "V", "V", "V", "V", "V", "B", "B", "B", "B", "B", "B", "B", "B", "B", "B", "B", "B", "B", "B", "B", "B", "B", "B", "V", "V", "V", "V", "V", "V", "V", "V", "V", "Si", "Si", "Si", "Si", "Si", "Ge", "Ge", "Ge", "Ge", "Si", "Si", "Si", "Si", "Si", "Ge", "Ge", "Ge", "Ge", "Ge", "Si", "Si", "Si", "Si", "Si", "Ge", "Ge", "Ge", "Ge", "Ge", "Si", "Si", "Si", "Si", "Si", "Ge", "Ge", "Ge", "Ge", "Ge", "Si", "Si", "Si", "Si", "Si", "Ge", "Ge", "Ge", "Ge", "Ge", "Si", "Si", "Si", "Si", "Si", "Ge", "Ge", "Ge", "Ge", "Ge", "Si", "Si", "Si", "Si", "Si", "Ge", "Ge", "Ge", "Ge", "Ge", "Si", "Si", "Si", "Si", "Si", "Ge", "Ge", "Ge", "Ge", "Ge", "Si", "Ge", "Ge", "Ge", "V", "Si", "Ge", "Si", "Si", "Si", "V", "V", "V", "V", "V", "V", "V", "V", "V", "B", "B", "B", "B", "B", "B", "B", "B", "B", "B", "B", "B", "B", "B", "B", "B", "B", "B", "V", "V", "V", "V", "V", "V", "V", "V", "V", "B", "B", "B", "B", "B", "B", "B", "B", "B", "B", "B", "B", "B", "B", "B", "B", "B", "B", "V", "V", "V", "V", "V", "V", "V", "V", "V", "V", "V", "V", "V", "V", "V", "V", "V", "V", "B", "B", "B", "B", "B", "B", "B", "B", "B", "B", "B", "B", "B", "B", "B", "B", "B", "B"], "cartesian_positions_angstrom": [[0.825, 6.594, -15.207], [-1.793, 7.9, -15.206], [-4.405, 9.207, -15.209], [-1.79, 1.368, -15.202], [-7.017, 3.979, -15.198], [-0.485, 3.976, -15.201], [-5.712, 6.589, -15.201], [-4.402, 2.672, -15.202], [-3.102, 5.286, -15.199], [1.484, 4.623, -14.338], [0.177, 8.547, -14.332], [2.78, 7.254, -14.329], [-1.142, 5.941, -14.33], [-3.759, 7.248, -14.327], [-2.449, 9.861, -14.325], [0.172, 2.017, -14.318], [-2.448, 3.335, -14.319], [-5.053, 4.622, -14.313], [2.135, 5.939, -13.443], [-3.094, 2.02, -13.436], [-0.49, 0.72, -13.424], [-4.418, 5.937, -13.416], [-0.478, 7.236, -13.418], [0.828, 3.318, -13.414], [-3.113, 8.566, -13.416], [-1.794, 4.646, -13.411], [-5.702, 3.311, -13.407], [0.185, 5.28, -12.734], [-1.138, 9.167, -12.725], [-2.465, 6.622, -12.705], [-3.761, 10.533, -12.687], [-1.132, 2.703, -12.679], [-6.371, 5.255, -12.68], [1.472, 7.899, -12.669], [-5.066, 7.899, -12.663], [-3.738, 3.983, -12.626], [-0.546, 7.136, -11.158], [-5.653, 3.166, -11.175], [0.845, 3.243, -11.144], [-1.681, 4.783, -11.146], [-3.099, 8.725, -11.117], [2.105, 5.922, -11.007], [-3.18, 2.007, -10.995], [-4.372, 5.958, -10.945], [-0.5, 0.885, -10.916], [-6.001, 6.062, -9.117], [-2.173, 9.801, -9.139], [-1.066, 5.853, -9.02], [-1.855, 1.86, -8.978], [1.338, 5.835, -8.735], [-6.018, 3.968, -7.726], [-1.843, 7.821, -7.728], [-1.866, 3.926, -7.66], [-5.828, 7.826, -7.529], [1.888, 7.824, -7.539], [-0.033, 7.865, -6.178], [-3.942, 3.92, -6.331], [-3.817, 7.841, -6.264], [-0.03, 0.009, -6.222], [0.023, 3.885, -6.186], [-3.921, 1.96, -4.852], [-3.921, 5.881, -4.852], [-3.921, 9.802, -4.852], [0.0, 1.96, -4.852], [0.0, 5.881, -4.852], [1.96, 5.881, -3.465], [-1.96, 1.96, -3.465], [-1.96, 5.881, -3.465], [-1.96, 9.802, -3.465], [-5.881, 5.881, -3.465], [1.96, 7.841, -2.079], [-1.96, 3.921, -2.079], [-1.96, 7.841, -2.079], [-5.881, 3.921, -2.079], [1.96, 3.921, -2.079], [-3.921, 7.841, -0.693], [0.0, 0.0, -0.693], [0.0, 3.921, -0.693], [0.0, 7.841, -0.693], [-3.921, 3.921, -0.693], [-3.921, 9.802, 0.693], [0.0, 1.96, 0.693], [0.0, 5.881, 0.693], [-3.921, 1.96, 0.693], [-3.921, 5.881, 0.693], [-1.96, 5.881, 2.079], [-1.96, 9.802, 2.079], [-5.881, 5.881, 2.079], [1.96, 5.881, 2.079], [-1.96, 1.96, 2.079], [-1.96, 7.841, 3.465], [-5.881, 3.921, 3.465], [1.96, 3.921, 3.465], [1.96, 7.841, 3.465], [-1.96, 3.921, 3.465], [0.0, 3.921, 4.852], [0.0, 7.841, 4.852], [-3.921, 3.921, 4.852], [-3.921, 7.841, 4.852], [0.0, 0.0, 4.852], [-0.005, 5.89, 6.222], [-3.916, 1.902, 6.238], [-3.945, 5.91, 6.196], [-3.923, 9.844, 6.273], [0.06, 1.934, 6.274], [-1.931, 1.816, 7.599], [1.92, 5.968, 7.626], [-1.999, 5.885, 7.557], [-5.802, 5.859, 7.711], [-1.949, 9.809, 7.698], [-2.412, 3.828, 8.743], [1.918, 4.011, 8.921], [-5.022, 3.913, 8.96], [-2.035, 7.783, 9.036], [1.982, 7.793, 9.224], [-0.241, 3.989, 10.03], [-0.058, 8.145, 10.69], [0.532, 1.603, 11.032], [-3.389, 7.154, 11.148], [-2.161, 9.619, 11.225], [3.211, 6.958, 11.296], [-2.236, 2.978, 11.289], [-0.858, 5.788, 11.326], [-4.865, 4.22, 11.351], [1.974, 4.411, 11.338], [-0.128, 3.719, 12.7], [-2.785, 5.032, 12.765], [-5.332, 6.302, 12.764], [1.199, 6.34, 12.793], [-1.444, 1.078, 12.826], [-4.094, 2.34, 12.833], [-4.03, 8.946, 12.87], [-1.442, 7.661, 12.874], [-6.685, 3.666, 12.882], [-0.781, 5.664, 13.506], [0.508, 1.751, 13.522], [-2.098, 9.578, 13.558], [1.826, 4.36, 13.536], [-2.102, 3.057, 13.552], [3.131, 6.971, 13.563], [-4.715, 4.335, 13.562], [-3.399, 6.974, 13.576], [0.535, 8.27, 13.57], [-1.443, 4.364, 14.415], [1.169, 3.049, 14.414], [-4.061, 5.658, 14.451], [-0.127, 6.961, 14.456], [2.468, 5.666, 14.466], [-2.743, 1.741, 14.461], [-0.145, 0.45, 14.464], [-5.362, 3.041, 14.478], [-2.749, 8.274, 14.488], [0.518, 5.01, 15.307], [-0.791, 2.399, 15.314], [-6.018, 5.012, 15.325], [-4.713, 7.619, 15.332], [-2.098, 6.31, 15.323], [-3.405, 3.704, 15.329], [1.826, 7.624, 15.342], [-0.789, 8.925, 15.348], [-3.408, 10.238, 15.348], [-2.747, 1.742, 16.198], [-0.14, 0.44, 16.199], [-5.363, 3.047, 16.208], [-0.136, 6.965, 16.195], [2.472, 5.663, 16.199], [-2.75, 8.276, 16.212], [-1.442, 4.358, 16.179], [1.168, 3.05, 16.18], [-4.059, 5.661, 16.195], [0.52, 8.274, 17.135], [3.129, 6.97, 17.137], [-2.097, 9.583, 17.147], [-0.789, 5.659, 17.127], [1.82, 4.354, 17.126], [-3.404, 6.967, 17.137], [-2.093, 3.052, 17.127], [0.517, 1.746, 17.128], [-4.71, 4.356, 17.137], [-1.442, 1.092, 17.832], [-6.672, 3.707, 17.831], [-4.054, 2.397, 17.831], [1.168, 6.312, 17.831], [-4.062, 8.927, 17.836], [-1.443, 7.618, 17.834], [-0.136, 3.704, 17.824], [-5.366, 6.318, 17.828], [-2.747, 5.009, 17.829], [0.513, 8.276, 19.468], [3.131, 6.969, 19.469], [-2.099, 9.584, 19.473], [-0.791, 5.662, 19.467], [1.822, 4.355, 19.468], [-3.406, 6.97, 19.47], [-2.096, 3.052, 19.467], [0.519, 1.744, 19.47], [-4.711, 4.359, 19.47], [-1.445, 1.09, 20.164], [-6.672, 3.704, 20.166], [-4.058, 2.395, 20.164], [1.169, 6.315, 20.166], [-4.06, 8.929, 20.17], [-1.444, 7.624, 20.167], [-0.136, 3.705, 20.166], [-5.365, 6.317, 20.168], [-2.75, 5.011, 20.167], [1.824, 7.622, 21.1], [-3.407, 10.238, 21.105], [-0.791, 8.93, 21.104], [0.517, 5.01, 21.107], [-4.711, 7.622, 21.11], [-2.098, 6.318, 21.108], [-0.79, 2.397, 21.102], [-6.019, 5.011, 21.105], [-3.402, 3.702, 21.102]]}}, {"contact_face": "(010)", "contact_strains_percent": [4.4, 2.6], "area_angstrom2": 76.9, "formula": "B80Ge41Si47V65", "electron_barrier_eV": 0.61, "hole_barrier_eV": 0.42, "interface_energy_J_per_m2": 1.8, "rough_electron_barriers_at_the_semiconductors_upper_and_lower_faces_from_the_field_in_its_middle_eV": [0.55, 0.67], "depth_of_the_deepest_atom_whose_bonding_differs_from_the_bulks_angstrom": 3.9, "k_mesh": [4, 4, 1], "largest_force_eV_per_angstrom": 0.068, "relaxation_settled": true, "thickest_mixed_layer_angstrom": 0.3, "contact_atoms": 145, "contact_atoms_over_3.6_angstrom_from_the_semiconductors": 96, "structure_from_the_learned_potential": {"lattice_angstrom": [[3.921, 7.841, 0.0], [-7.841, 3.921, 0.0], [-1.519, -0.693, 40.991]], "species": ["V", "V", "V", "V", "V", "V", "V", "V", "B", "B", "B", "B", "B", "B", "B", "B", "B", "B", "B", "B", "B", "B", "B", "B", "V", "V", "V", "V", "V", "V", "V", "V", "Si", "Si", "Si", "Si", "Si", "Si", "Ge", "Ge", "Ge", "Ge", "Ge", "Ge", "Si", "Si", "Si", "Si", "Si", "Ge", "Ge", "Ge", "Ge", "Ge", "Si", "Si", "Si", "Si", "Si", "Ge", "Ge", "Ge", "Ge", "Ge", "Si", "Si", "Si", "Si", "Si", "Ge", "Ge", "Ge", "Ge", "Ge", "Si", "Si", "Si", "Si", "Si", "Ge", "Ge", "Ge", "Ge", "Ge", "Si", "Si", "Si", "Si", "Si", "Ge", "Ge", "Ge", "Ge", "Ge", "Si", "Si", "Si", "Si", "Si", "Ge", "Ge", "Ge", "Ge", "Ge", "Si", "Si", "Si", "Si", "Si", "Ge", "Ge", "Ge", "Ge", "Ge", "V", "Si", "Si", "Si", "Si", "Si", "Si", "V", "V", "V", "V", "V", "V", "V", "V", "B", "B", "B", "B", "B", "B", "B", "B", "B", "B", "B", "B", "B", "B", "B", "B", "V", "V", "V", "V", "V", "V", "V", "V", "V", "V", "V", "V", "V", "V", "V", "V", "B", "B", "B", "B", "B", "B", "B", "B", "B", "B", "B", "B", "B", "B", "B", "B", "V", "V", "V", "V", "V", "V", "V", "V", "B", "B", "B", "B", "B", "B", "B", "B", "B", "B", "B", "B", "B", "B", "B", "B", "V", "V", "V", "V", "V", "V", "V", "V", "B", "B", "B", "B", "B", "B", "B", "B", "B", "B", "B", "B", "B", "B", "B", "B", "V", "V", "V", "V", "V", "V", "V", "V"], "cartesian_positions_angstrom": [[-7.573, 4.213, -15.991], [-5.608, 8.127, -15.975], [-2.67, 9.098, -15.975], [1.235, 7.15, -15.973], [-0.707, 3.238, -15.967], [-3.657, 2.252, -15.965], [-4.616, 5.184, -15.962], [-1.686, 6.163, -15.944], [-4.651, 10.098, -15.354], [-1.697, 1.267, -15.332], [-6.577, 6.158, -15.325], [-5.61, 3.234, -15.318], [0.275, 5.197, -15.306], [-3.638, 7.133, -15.301], [-0.718, 8.114, -15.296], [-2.667, 4.212, -15.277], [-3.176, 10.59, -14.436], [-0.214, 1.748, -14.416], [0.739, 8.623, -14.373], [-5.096, 6.633, -14.357], [-4.139, 3.723, -14.346], [1.73, 5.69, -14.342], [-1.187, 4.702, -14.335], [-2.184, 7.628, -14.335], [-4.155, 8.645, -13.728], [0.789, 3.693, -13.704], [2.696, 7.657, -13.703], [-1.226, 9.61, -13.67], [-2.175, 2.715, -13.656], [-6.096, 4.686, -13.651], [-0.223, 6.642, -13.576], [-3.158, 5.661, -13.546], [-3.258, 10.567, -12.371], [-0.182, 1.772, -12.319], [-5.162, 6.96, -12.278], [0.768, 8.498, -12.256], [-1.086, 4.457, -12.246], [-4.084, 3.577, -12.162], [-2.249, 7.772, -12.096], [-0.102, 6.085, -10.725], [-4.014, 5.581, -10.644], [-3.844, 1.976, -10.328], [-3.865, 10.604, -10.098], [-0.042, 1.337, -10.024], [1.874, 5.912, -9.205], [-2.012, 5.952, -9.215], [-5.823, 5.763, -9.01], [-1.913, 9.839, -8.948], [-1.977, 1.973, -8.852], [-5.858, 7.851, -7.767], [-2.014, 7.821, -7.674], [-1.915, 4.035, -7.663], [1.85, 7.774, -7.597], [-5.782, 3.905, -7.507], [-0.077, 7.824, -6.226], [-3.829, 3.935, -6.196], [-3.952, 7.848, -6.272], [-0.021, -0.015, -6.255], [0.046, 3.941, -6.285], [-3.921, 1.96, -4.852], [-3.921, 5.881, -4.852], [-3.921, 9.802, -4.852], [0.0, 1.96, -4.852], [0.0, 5.881, -4.852], [1.96, 5.881, -3.465], [-1.96, 1.96, -3.465], [-1.96, 5.881, -3.465], [-1.96, 9.802, -3.465], [-5.881, 5.881, -3.465], [1.96, 7.841, -2.079], [-1.96, 3.921, -2.079], [-1.96, 7.841, -2.079], [-5.881, 3.921, -2.079], [1.96, 3.921, -2.079], [-3.921, 7.841, -0.693], [0.0, 0.0, -0.693], [0.0, 3.921, -0.693], [0.0, 7.841, -0.693], [-3.921, 3.921, -0.693], [-3.921, 9.802, 0.693], [0.0, 1.96, 0.693], [0.0, 5.881, 0.693], [-3.921, 1.96, 0.693], [-3.921, 5.881, 0.693], [-1.96, 5.881, 2.079], [-1.96, 9.802, 2.079], [-5.881, 5.881, 2.079], [1.96, 5.881, 2.079], [-1.96, 1.96, 2.079], [-1.96, 7.841, 3.465], [-5.881, 3.921, 3.465], [1.96, 3.921, 3.465], [1.96, 7.841, 3.465], [-1.96, 3.921, 3.465], [0.0, 3.921, 4.852], [0.0, 7.841, 4.852], [-3.921, 3.921, 4.852], [-3.921, 7.841, 4.852], [0.0, 0.0, 4.852], [0.081, 5.842, 6.249], [-3.916, 1.97, 6.207], [-4.005, 5.896, 6.226], [-3.997, 9.787, 6.304], [0.038, 1.98, 6.266], [-1.979, 5.867, 7.434], [-1.964, 9.83, 7.569], [-1.953, 1.988, 7.589], [-5.891, 5.84, 7.782], [1.943, 5.776, 7.867], [-1.43, 7.825, 8.628], [-2.273, 3.976, 8.874], [-5.969, 3.801, 9.142], [2.322, 8.066, 9.173], [-5.785, 7.515, 9.49], [1.749, 5.804, 10.379], [0.289, 8.159, 10.45], [-4.045, 3.64, 10.566], [-0.842, 4.622, 10.596], [-3.492, 10.275, 10.612], [-0.123, 1.612, 10.641], [-2.375, 7.374, 10.695], [-6.159, 4.432, 11.932], [-2.205, 2.509, 11.978], [-4.259, 8.37, 11.971], [0.782, 3.492, 11.971], [-1.269, 9.388, 12.001], [2.631, 7.483, 12.008], [-3.186, 5.477, 12.037], [-0.274, 6.459, 12.07], [1.687, 5.483, 12.648], [-1.234, 4.473, 12.683], [-5.16, 6.42, 12.689], [-3.239, 10.369, 12.699], [0.698, 8.434, 12.697], [-4.184, 3.5, 12.693], [-0.26, 1.551, 12.713], [-2.235, 7.45, 12.759], [-2.706, 3.988, 13.636], [-5.672, 3.02, 13.635], [-6.623, 5.945, 13.641], [-4.696, 9.882, 13.646], [0.234, 4.967, 13.65], [-3.71, 6.939, 13.669], [-1.748, 1.08, 13.669], [-0.768, 7.943, 13.677], [-4.675, 4.97, 14.301], [-0.746, 3.018, 14.304], [-3.704, 2.049, 14.305], [-7.62, 4.004, 14.306], [-5.658, 7.919, 14.308], [1.199, 6.95, 14.31], [-1.743, 5.95, 14.319], [-2.736, 8.91, 14.319], [-0.762, 7.927, 15.971], [0.223, 4.982, 15.964], [-4.684, 9.884, 15.964], [-3.704, 6.939, 15.969], [-2.719, 4.001, 15.961], [-1.74, 1.066, 15.966], [-6.638, 5.962, 15.963], [-5.663, 3.02, 15.961], [1.2, 6.944, 16.604], [-5.66, 7.922, 16.604], [-2.722, 8.904, 16.608], [-1.74, 5.962, 16.607], [-0.758, 3.022, 16.604], [-7.622, 4.003, 16.603], [-4.68, 4.98, 16.605], [-3.701, 2.044, 16.606], [-0.27, 6.452, 17.526], [0.711, 3.511, 17.525], [-4.192, 8.413, 17.527], [-3.21, 5.469, 17.527], [-2.23, 2.534, 17.526], [2.67, 7.434, 17.525], [-6.151, 4.491, 17.524], [-1.252, 9.396, 17.528], [0.709, 8.414, 18.39], [1.689, 5.472, 18.39], [-3.212, 10.373, 18.39], [-2.232, 7.432, 18.391], [-1.25, 4.492, 18.39], [-0.27, 1.552, 18.39], [-5.171, 6.451, 18.391], [-4.191, 3.512, 18.391], [-0.271, 6.452, 19.246], [0.71, 3.511, 19.246], [-4.191, 8.412, 19.247], [-3.21, 5.471, 19.247], [-2.23, 2.533, 19.246], [2.67, 7.433, 19.245], [-6.15, 4.492, 19.246], [-1.25, 9.394, 19.247], [1.2, 6.943, 20.082], [-5.66, 7.922, 20.083], [-2.72, 8.903, 20.084], [-1.74, 5.962, 20.085], [-0.76, 3.022, 20.084], [-7.62, 4.003, 20.083], [-4.68, 4.982, 20.086], [-3.7, 2.043, 20.085], [0.219, 4.982, 20.939], [-6.639, 5.962, 20.94], [-3.7, 6.942, 20.941], [-2.72, 4.003, 20.941], [-1.74, 1.064, 20.939], [-4.68, 9.884, 20.938], [-5.659, 3.023, 20.941], [-0.761, 7.924, 20.94], [1.198, 6.945, 21.8], [-5.66, 7.92, 21.804], [-2.72, 8.903, 21.806], [-1.742, 5.963, 21.807], [-0.761, 3.024, 21.805], [-7.619, 4.003, 21.803], [-4.679, 4.981, 21.808], [-3.702, 2.047, 21.807], [-0.272, 6.456, 22.722], [0.711, 3.514, 22.723], [-4.191, 8.415, 22.723], [-3.21, 5.474, 22.732], [-2.23, 2.536, 22.727], [2.67, 7.436, 22.716], [-6.148, 4.494, 22.727], [-1.25, 9.396, 22.727], [1.686, 5.475, 23.356], [-5.167, 6.452, 23.37], [-2.232, 7.435, 23.37], [-1.251, 4.494, 23.37], [-0.265, 1.554, 23.362], [-3.206, 10.378, 23.363], [-4.188, 3.516, 23.377], [0.708, 8.415, 23.361]]}, "structure_relaxed_in_r2scan": {"lattice_angstrom": [[3.921, 7.841, 0.0], [-7.841, 3.921, 0.0], [-1.538, -0.701, 40.966]], "species": ["V", "V", "V", "V", "V", "V", "V", "V", "B", "B", "B", "B", "B", "B", "B", "B", "B", "B", "B", "B", "B", "B", "B", "B", "V", "V", "V", "V", "V", "V", "V", "V", "Si", "Si", "Si", "Si", "Si", "Si", "Ge", "Ge", "Ge", "Ge", "Ge", "Ge", "Si", "Si", "Si", "Si", "Si", "Ge", "Ge", "Ge", "Ge", "Ge", "Si", "Si", "Si", "Si", "Si", "Ge", "Ge", "Ge", "Ge", "Ge", "Si", "Si", "Si", "Si", "Si", "Ge", "Ge", "Ge", "Ge", "Ge", "Si", "Si", "Si", "Si", "Si", "Ge", "Ge", "Ge", "Ge", "Ge", "Si", "Si", "Si", "Si", "Si", "Ge", "Ge", "Ge", "Ge", "Ge", "Si", "Si", "Si", "Si", "Si", "Ge", "Ge", "Ge", "Ge", "Ge", "Si", "Si", "Si", "Si", "Si", "Ge", "Ge", "Ge", "Ge", "Ge", "V", "Si", "Si", "Si", "Si", "Si", "Si", "V", "V", "V", "V", "V", "V", "V", "V", "B", "B", "B", "B", "B", "B", "B", "B", "B", "B", "B", "B", "B", "B", "B", "B", "V", "V", "V", "V", "V", "V", "V", "V", "V", "V", "V", "V", "V", "V", "V", "V", "B", "B", "B", "B", "B", "B", "B", "B", "B", "B", "B", "B", "B", "B", "B", "B", "V", "V", "V", "V", "V", "V", "V", "V", "B", "B", "B", "B", "B", "B", "B", "B", "B", "B", "B", "B", "B", "B", "B", "B", "V", "V", "V", "V", "V", "V", "V", "V", "B", "B", "B", "B", "B", "B", "B", "B", "B", "B", "B", "B", "B", "B", "B", "B", "V", "V", "V", "V", "V", "V", "V", "V"], "cartesian_positions_angstrom": [[-7.542, 4.21, -15.962], [-5.586, 8.131, -15.956], [-2.634, 9.097, -15.952], [1.272, 7.145, -15.953], [-0.693, 3.242, -15.944], [-3.627, 2.243, -15.942], [-4.6, 5.18, -15.948], [-1.666, 6.161, -15.927], [-4.619, 10.094, -15.336], [-1.666, 1.264, -15.321], [-6.561, 6.164, -15.317], [-5.579, 3.225, -15.308], [0.299, 5.206, -15.28], [-3.614, 7.133, -15.276], [-0.69, 8.111, -15.266], [-2.649, 4.216, -15.26], [-3.138, 10.58, -14.41], [-0.19, 1.754, -14.391], [0.773, 8.617, -14.358], [-5.08, 6.632, -14.354], [-4.115, 3.716, -14.329], [1.764, 5.689, -14.33], [-1.164, 4.702, -14.32], [-2.158, 7.634, -14.324], [-4.152, 8.649, -13.7], [0.823, 3.702, -13.676], [2.738, 7.651, -13.689], [-1.175, 9.615, -13.63], [-2.162, 2.701, -13.65], [-6.062, 4.69, -13.652], [-0.195, 6.642, -13.548], [-3.159, 5.658, -13.536], [-3.192, 10.583, -12.345], [-0.16, 1.798, -12.286], [-5.156, 6.899, -12.271], [0.813, 8.475, -12.246], [-1.098, 4.455, -12.244], [-4.083, 3.652, -12.15], [-2.266, 7.791, -12.088], [-0.112, 6.133, -10.76], [-4.054, 5.597, -10.56], [-3.86, 1.982, -10.372], [-3.879, 10.586, -10.087], [-0.055, 1.324, -9.997], [1.855, 5.912, -9.2], [-2.019, 5.952, -9.221], [-5.856, 5.755, -8.947], [-1.915, 9.824, -8.952], [-2.01, 1.979, -8.866], [-5.873, 7.86, -7.744], [-2.018, 7.812, -7.67], [-1.927, 4.034, -7.67], [1.841, 7.782, -7.599], [-5.803, 3.881, -7.486], [-0.082, 7.824, -6.22], [-3.836, 3.934, -6.195], [-3.955, 7.847, -6.268], [-0.036, -0.018, -6.245], [0.026, 3.936, -6.28], [-3.921, 1.96, -4.852], [-3.921, 5.881, -4.852], [-3.921, 9.802, -4.852], [0.0, 1.96, -4.852], [0.0, 5.881, -4.852], [1.96, 5.881, -3.465], [-1.96, 1.96, -3.465], [-1.96, 5.881, -3.465], [-1.96, 9.802, -3.465], [-5.881, 5.881, -3.465], [1.96, 7.841, -2.079], [-1.96, 3.921, -2.079], [-1.96, 7.841, -2.079], [-5.881, 3.921, -2.079], [1.96, 3.921, -2.079], [-3.921, 7.841, -0.693], [0.0, 0.0, -0.693], [0.0, 3.921, -0.693], [0.0, 7.841, -0.693], [-3.921, 3.921, -0.693], [-3.921, 9.802, 0.693], [0.0, 1.96, 0.693], [0.0, 5.881, 0.693], [-3.921, 1.96, 0.693], [-3.921, 5.881, 0.693], [-1.96, 5.881, 2.079], [-1.96, 9.802, 2.079], [-5.881, 5.881, 2.079], [1.96, 5.881, 2.079], [-1.96, 1.96, 2.079], [-1.96, 7.841, 3.465], [-5.881, 3.921, 3.465], [1.96, 3.921, 3.465], [1.96, 7.841, 3.465], [-1.96, 3.921, 3.465], [0.0, 3.921, 4.852], [0.0, 7.841, 4.852], [-3.921, 3.921, 4.852], [-3.921, 7.841, 4.852], [0.0, 0.0, 4.852], [0.068, 5.837, 6.245], [-3.932, 1.972, 6.208], [-4.018, 5.898, 6.214], [-4.01, 9.793, 6.294], [0.022, 1.997, 6.274], [-2.003, 5.874, 7.422], [-1.983, 9.843, 7.563], [-1.977, 2.01, 7.599], [-5.889, 5.898, 7.768], [1.93, 5.734, 7.844], [-1.437, 7.83, 8.601], [-2.301, 4.006, 8.916], [-6.015, 3.843, 9.134], [2.351, 8.11, 9.204], [-5.772, 7.5, 9.6], [1.71, 5.885, 10.344], [0.255, 8.167, 10.373], [-4.106, 3.504, 10.576], [-0.785, 4.636, 10.566], [-3.48, 10.243, 10.604], [-0.117, 1.604, 10.642], [-2.383, 7.417, 10.679], [-6.145, 4.404, 11.909], [-2.174, 2.504, 11.96], [-4.251, 8.348, 11.967], [0.802, 3.483, 11.965], [-1.248, 9.36, 11.985], [2.65, 7.444, 12.013], [-3.164, 5.465, 12.003], [-0.238, 6.46, 12.049], [1.696, 5.472, 12.654], [-1.221, 4.466, 12.66], [-5.135, 6.407, 12.666], [-3.225, 10.346, 12.696], [0.723, 8.431, 12.69], [-4.178, 3.49, 12.67], [-0.233, 1.532, 12.706], [-2.224, 7.441, 12.749], [-2.694, 3.974, 13.612], [-5.66, 3.001, 13.624], [-6.598, 5.925, 13.62], [-4.677, 9.864, 13.643], [0.24, 4.957, 13.643], [-3.697, 6.92, 13.646], [-1.739, 1.073, 13.656], [-0.748, 7.936, 13.664], [-4.66, 4.953, 14.279], [-0.735, 3.0, 14.28], [-3.691, 2.04, 14.289], [-7.613, 3.989, 14.294], [-5.648, 7.896, 14.291], [1.213, 6.934, 14.303], [-1.73, 5.932, 14.291], [-2.72, 8.889, 14.305], [-0.749, 7.924, 15.96], [0.236, 4.974, 15.951], [-4.679, 9.872, 15.954], [-3.693, 6.934, 15.955], [-2.708, 3.994, 15.942], [-1.727, 1.06, 15.953], [-6.623, 5.952, 15.947], [-5.657, 3.011, 15.944], [1.208, 6.937, 16.601], [-5.651, 7.91, 16.599], [-2.714, 8.894, 16.605], [-1.73, 5.954, 16.598], [-0.748, 3.013, 16.593], [-7.613, 3.992, 16.598], [-4.669, 4.971, 16.596], [-3.692, 2.036, 16.598], [-0.261, 6.445, 17.514], [0.72, 3.501, 17.512], [-4.185, 8.402, 17.515], [-3.2, 5.461, 17.512], [-2.221, 2.527, 17.511], [2.678, 7.426, 17.513], [-6.141, 4.482, 17.511], [-1.242, 9.388, 17.516], [0.721, 8.408, 18.372], [1.702, 5.462, 18.372], [-3.205, 10.366, 18.37], [-2.227, 7.423, 18.373], [-1.247, 4.483, 18.368], [-0.262, 1.546, 18.371], [-5.159, 6.448, 18.371], [-4.179, 3.505, 18.372], [-0.264, 6.447, 19.238], [0.718, 3.504, 19.238], [-4.184, 8.405, 19.24], [-3.202, 5.464, 19.239], [-2.223, 2.527, 19.237], [2.678, 7.426, 19.238], [-6.142, 4.485, 19.237], [-1.243, 9.387, 19.24], [1.206, 6.938, 20.069], [-5.654, 7.914, 20.072], [-2.713, 8.896, 20.072], [-1.734, 5.956, 20.072], [-0.753, 3.015, 20.071], [-7.613, 3.997, 20.07], [-4.673, 4.974, 20.072], [-3.693, 2.036, 20.072], [0.224, 4.975, 20.939], [-6.638, 5.955, 20.936], [-3.692, 6.935, 20.941], [-2.714, 3.996, 20.94], [-1.731, 1.059, 20.937], [-4.667, 9.876, 20.936], [-5.657, 3.015, 20.938], [-0.756, 7.916, 20.937], [1.205, 6.94, 21.791], [-5.654, 7.914, 21.796], [-2.714, 8.895, 21.799], [-1.735, 5.957, 21.799], [-0.754, 3.018, 21.797], [-7.613, 3.996, 21.793], [-4.672, 4.975, 21.799], [-3.694, 2.038, 21.798], [-0.264, 6.448, 22.708], [0.716, 3.506, 22.709], [-4.186, 8.406, 22.712], [-3.204, 5.466, 22.717], [-2.224, 2.528, 22.714], [2.677, 7.427, 22.705], [-6.143, 4.484, 22.712], [-1.244, 9.388, 22.713], [1.691, 5.467, 23.346], [-5.164, 6.442, 23.363], [-2.23, 7.426, 23.365], [-1.248, 4.489, 23.36], [-0.258, 1.544, 23.352], [-3.197, 10.369, 23.354], [-4.183, 3.508, 23.366], [0.711, 8.408, 23.354]]}}], "notes_on_the_results": {"notes": ["the search could add or remove atoms at the chemical potentials given, as if from a reservoir, and the interface energy includes what that gained; had the two crystals been their only source, with pure elements left over, the same cells would give 2.89 J/m², or less if those elements reacted in turn"]}, "run_times": ["structure search with the learned potential PET-MAD, 2 runs (215 to 233 atoms): 1,688 to 1,787 s each on 16 vCPUs (AMD EPYC).", "r²SCAN relaxation in our DFT code, 2 runs (215 to 233 atoms): 254 to 284 s each on 16 vCPUs (AMD EPYC, Intel Xeon).", "r²SCAN single point in our DFT code (215 atoms): 317 s on 60 vCPUs (AMD EPYC).", "r²SCAN single point in our DFT code (233 atoms): 183 s on 60 vCPUs (AMD EPYC)."]}